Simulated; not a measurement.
{"formula": "Ba2Au4AlSi3", "space_group": "P-4m2", "property": "Bader charges", "method": {"name": "r²SCAN, with Bader's analysis of the density", "program": "our DFT code", "known_error": "In our tests on over 100 crystals, our DFT code's and VASP's mean charges of an element differed by 0.01 e in the median, and by about 0.3 e at most, in perchlorates, where our DFT code's match a calculation with all the electrons."}, "notes": ["Sites are numbered by element in the order of the structure's list, and are given only where an element's atoms differ by 0.05 e or more.", "A Bader charge is not an oxidation state: in a salt it's usually smaller, and in an alloy it also counts how the atoms share the space.", "Our own script averages the atoms' charges, and gives any maximum of the density on a bond between two like atoms of a non-metal or metalloid to those atoms.", "Electrons between the atoms, as in an electride, count as an atom's unless the density has a maximum there.", "The values leave out spin–orbit coupling."], "values": {"mean_charges_e": {"Ba": 1.28, "Au": -1.22, "Al": 1.59, "Si": 0.25}, "charges_of_unlike_sites_e": {"Au1": -0.78, "Au2": -0.77, "Au3": -1.67}, "mean_basin_volumes_Å3": {"Ba": 24.1, "Au": 26.2, "Al": 9.8, "Si": 17.4}}, "structure": {"cell": {"a": 4.504, "c": 10.599}, "sites": [["Ba", "2g", 0, 0.5, 0.2467], ["Au", "1a", 0, 0, 0], ["Au", "1b", 0.5, 0.5, 0], ["Au", "2g", 0, 0.5, 0.6237], ["Al", "1c", 0.5, 0.5, 0.5], ["Si", "1d", 0, 0, 0.5], ["Si", "2g", 0, 0.5, 0.8739]], "relaxed_in": "r²SCAN", "starting_structure": "a calculated one from the Alexandria database"}, "ground_state": {"method": "r²SCAN", "program": "our DFT code", "energy_above_hull_meV_per_atom": 66, "magnetic_order": "none"}, "run_times": {"this_property": ["Our DFT code, r²SCAN single point with Bader charges (10 atoms, 384 k-points): 30 s on 4 vCPUs (AMD EPYC)."]}}